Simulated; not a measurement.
{"formula": "InGa2As3", "space_group": "Cc", "property": "second-order optical susceptibility", "method": {"name": "r²SCAN perturbation theory to third order, for the electrons at low frequency with the ions held, on the structure from r²SCAN+rVV10", "program": "The DFT code, with our own scripts for the figures over directions", "known_error": "The error of these figures isn't known, since our tests against measurement counted no such run."}, "notes": ["The response has local fields but no excitons, and keeps r²SCAN's own gap, which is about 0.7 eV on its k-mesh, though a mesh can miss the band edges."], "caution": "Some of these results are doubtful; see the notes after them.", "values": {"powder_d_pm_per_V": null, "largest_d_with_pump_and_harmonic_polarised_alike_pm_per_V": null}, "structure": {"cell": {"a": 7.085, "b": 12.295, "c": 7.073, "beta": 109.27}, "sites": [["In", "4a", 0, 0.086, 0], ["Ga", "4a", 0.0003, 0.417, -0.0001], ["Ga", "4a", 0.4992, 0.246, -0.0006], ["As", "4a", 0.364, 0.4071, 0.1102], ["As", "4a", 0.3675, 0.2399, 0.6302], ["As", "4a", 0.3918, 0.0817, 0.1321]], "relaxed_in": "r²SCAN+rVV10", "starting_structure": "a calculated one from the Alexandria database"}, "ground_state": {"method": "r²SCAN+rVV10", "program": "dft", "energy_above_hull_meV_per_atom": 11, "magnetic_order": "none"}, "notes_on_the_results": {"notes": ["This run failed a check, so its figures are only in these notes, as calculated, and aren't given as values. In r²SCAN+rVV10 the least direct gap is only 0.64 eV, under our limit of 0.7 eV, below which a response of third order depends strongly on the gap, and may not be converged.", "d = χ⁽²⁾/2 in pm/V, with x along a, y along b and z normal to both: d₃₃ = −157, d₁₂ = −119, d₁₁ = +115, d₃₂ = +82.4, d₃₁ = +79.4, d₁₃ = −1.48, and symmetry gives the rest.", "Kurtz and Perry's root mean square over orientations, as for a powder, is 119 pm/V. With the pump and its harmonic polarised alike, d reaches 167 pm/V, at θ = 71° from z and φ = 120° from x.", "The electrons' refractive index at low frequency is 3.460 for light polarised at θ = 40° from z and φ = 180° from x; 3.466 along b; 3.472 at θ = 50° from z and φ = 0° from x (x lies along a, and z is normal to a and b). Miller's ratio, the powder's d over the cube of the mean susceptibility of 11.0, is 0.089 pm/V. The run bounds its own numerical error at 0.08 pm/V in an entry of d.", "The remaining notes are on the crystal's structure and ground state.", "At its size, the gap in r²SCAN+rVV10 is typically 20 to 40% too narrow, by our tests, and can be under half the real one."]}, "run_times": {"this_property": ["r²SCAN DFPT Raman tensors and χ⁽²⁾ with their ground state (12 atoms, 4×4×4 k-mesh, 8×8×8 k-mesh for the density and further k-points of its own for the field's response): 67 min on 16 vCPUs (AMD EPYC)."]}}